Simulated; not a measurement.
{"formula": "C14H14ClNO4", "space_group": "Cc", "property": "Bader charges", "method": {"name": "r²SCAN+rVV10, with Bader's analysis of the density", "program": "our DFT code", "known_error": "In our tests on over 100 crystals, our DFT code's and VASP's mean charges of an element differed by 0.01 e in the median, and by about 0.3 e at most, in perchlorates, where our DFT code's match a calculation with all the electrons."}, "notes": ["Sites are numbered by element in the order of the structure's list, and are given only where an element's atoms differ by 0.05 e or more.", "A Bader charge is not an oxidation state: in a salt it's usually smaller, and in an alloy it also counts how the atoms share the space.", "Our own script averages the atoms' charges, and gives any maximum of the density on a bond between two like atoms of a non-metal or metalloid to those atoms.", "The remaining notes are on the crystal's structure and ground state.", "In a crystal of molecules, the gap in r²SCAN+rVV10 was typically 35 to 45% narrower than by G₀W₀ in our tests."], "caution": "The crystal's structure or ground state is in some doubt; see the notes after the results.", "structure": {"cell": {"a": 4.589, "b": 23.573, "c": 12.387, "beta": 91.56}, "sites": [["C", "4a", 0, 0.0157, 0], ["C", "4a", -0.0068, 0.222, 0.4667], ["C", "4a", 0.0556, 0.016, 0.8894], ["C", "4a", 0.0806, 0.2253, 0.5749], ["C", "4a", 0.1128, 0.3917, 0.1959], ["C", "4a", 0.1323, 0.0743, 0.2935], ["C", "4a", 0.163, 0.3535, 0.0083], ["C", "4a", 0.2714, 0.0198, 0.3333], ["C", "4a", 0.27, 0.1528, 0.1873], ["C", "4a", 0.2563, 0.4422, 0.517], ["C", "4a", 0.2452, 0.3513, 0.1173], ["C", "4a", 0.2817, 0.3169, 0.9336], ["C", "4a", 0.3613, 0.4453, 0.3411], ["C", "4a", 0.451, 0.3104, 0.1487], ["H", "4a", 0.024, 0.369, 0.2641], ["H", "4a", -0.0004, 0.3845, -0.0169], ["H", "4a", 0.0494, 0.0996, 0.3598], ["H", "4a", 0.0611, 0.4624, 0.5482], ["H", "4a", 0.0924, 0.2498, 0.4085], ["H", "4a", 0.2487, 0.2547, 0.602], ["H", "4a", 0.2144, 0.3193, 0.8493], ["H", "4a", 0.3612, -0.0024, 0.2643], ["H", "4a", 0.3221, 0.4068, 0.5692], ["H", "4a", 0.459, 0.1742, 0.1533], ["H", "4a", 0.4523, 0.0299, 0.3894], ["H", "4a", 0.4447, 0.4548, 0.1822], ["H", "4a", 0.4537, 0.4336, 0.7356], ["H", "4a", 0.4349, 0.0854, 0.6546], ["O", "4a", 0.0205, 0.1688, 0.1764], ["O", "4a", 0.1214, 0.0124, 0.5746], ["O", "4a", 0.1861, 0.4198, 0.4109], ["O", "4a", 0.3576, 0.1069, 0.2412], ["N", "4a", 0.3283, 0.4322, 0.2378], ["Cl", "4a", 0.0466, 0.1976, 0.7851]], "relaxed_in": "r²SCAN+rVV10", "starting_structure": "a measured one from the Crystallography Open Database"}, "values": {"mean_charges_e": {"C": 0.35, "H": 0.11, "O": -1.2, "N": -1.34, "Cl": -0.26}, "charges_of_unlike_sites_e": {"C1": 0.91, "C2": -0.03, "C3": 0.01, "C4": 0.0, "C5": 0.36, "C6": 0.41, "C7": -0.03, "C8": 0.06, "C9": 1.65, "C10": 0.37, "C11": 0.02, "C12": -0.03, "C13": 1.18, "C14": 0.02, "H1": 0.09, "H2": 0.05, "H3": 0.06, "H4": 0.11, "H5": 0.07, "H6": 0.11, "H7": 0.07, "H8": 0.04, "H9": 0.09, "H10": 0.12, "H11": 0.03, "H12": 0.52, "H13": 0.05, "H14": 0.07, "O1": -1.24, "O2": -1.27, "O3": -1.14, "O4": -1.15}, "mean_basin_volumes_Å3": {"C": 9.2, "H": 5.9, "O": 16.5, "N": 13.3, "Cl": 30.3}}, "ground_state": {"method": "r²SCAN+rVV10", "program": "our DFT code", "energy_above_hull_meV_per_atom": 254, "magnetic_order": "none"}, "notes_on_the_results": {"notes": ["The basins leave out 4% of the cell, where the density is under 0.001 electrons per bohr³.", "The remaining notes are on the crystal's structure and ground state.", "The crystal's relaxation moved far from the starting structure.", "Its volume ends 6% smaller than in the measured structure from which it began. The calculation leaves out thermal and zero-point expansion."]}, "run_times": {"this_property": ["Our DFT code, r²SCAN+rVV10 single point with Bader charges (68 atoms, 81 k-points): 32 s on 16 vCPUs (AMD EPYC)."]}}